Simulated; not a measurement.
{"formula": "LiRhIn2", "space_group": "Fm-3m", "property": "Bader charges", "method": {"name": "r²SCAN, with Bader's analysis of the density", "program": "our DFT code", "known_error": "In our tests on over 100 crystals, our DFT code's and VASP's mean charges of an element differed by 0.01 e in the median, and by about 0.3 e at most, in perchlorates, where our DFT code's match a calculation with all the electrons."}, "notes": ["A Bader charge is not an oxidation state: in a salt it's usually smaller, and in an alloy it also counts how the atoms share the space.", "Our own script averages the atoms' charges, and gives any maximum of the density on a bond between two like atoms of a non-metal or metalloid to those atoms.", "Electrons between the atoms, as in an electride, count as an atom's unless the density has a maximum there."], "structure": {"cell": {"a": 6.463}, "sites": [["Li", "4a", 0, 0, 0], ["Rh", "4b", 0.5, 0.5, 0.5], ["In", "8c", 0.25, 0.25, 0.25]], "relaxed_in": "r²SCAN", "starting_structure": "a calculated one from the Materials Project"}, "values": {"mean_charges_e": {"Li": 0.85, "Rh": -1.15, "In": 0.15}, "mean_basin_volumes_Å3": {"Li": 3.4, "Rh": 22.4, "In": 20.8}}, "ground_state": {"method": "r²SCAN", "program": "our DFT code", "energy_above_hull_meV_per_atom": 0, "magnetic_order": "none"}, "run_times": {"this_property": ["Our DFT code, r²SCAN single point with Bader charges (4 atoms, 15×15×15 k-mesh): 7 s on 4 vCPUs (AMD EPYC)."]}}